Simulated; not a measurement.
{"formula": "AgGa2", "space_group": "P-3m1", "property": "electric field gradients and quadrupole couplings", "method": {"name": "r²SCAN", "program": "dft", "known_error": "In our tests on 74 crystals, 83 quadrupole couplings of various elements lay typically 10% from the measured ones, and within 25% four times in five, though small ones can be far off."}, "notes": ["The gradients are for atoms at rest. Vzz is the tensor's principal value of largest size. A coupling is the size of eQVzz/h, for the isotope's tabulated quadrupole moment Q (Stone, IAEA, INDC(NDS)-0833, 2021)."], "caution": "Some of these results are doubtful; see the notes after them.", "structure": {"cell": {"a": 3.064, "c": 6.335}, "sites": [["Ag", "1a", 0, 0, 0], ["Ga", "2d", "1/3", "2/3", 0.3342]], "relaxed_in": "r²SCAN", "starting_structure": "a calculated one from the Alexandria database"}, "values": {"sites": {"Ag": {"Vzz_1e21_V_per_m2": -3.22, "asymmetry": 0.01}, "Ga": {"Vzz_1e21_V_per_m2": -6.11, "asymmetry": 0.0, "Vzz_axis": "along c", "isotope": "69Ga", "quadrupole_coupling_size_MHz": 25.3, "highest_NQR_line_MHz": 12.6}}}, "ground_state": {"method": "r²SCAN", "program": "dft", "energy_above_hull_meV_per_atom": 53, "magnetic_order": "none"}, "notes_on_the_results": {"notes": ["By Löwdin's projections, Ga's p orbital along the axis of Vzz holds 0.83 electrons, and the two across it 0.62 each on average. These counts move charge from anions to cations, so they compare only between sites with like neighbours, and to about 0.03 electron. In our tests such counts followed large changes of a gradient, but not always those of about 10%.", "At Ag, a coarser mesh of k-points may change the gradient by up to a quarter, or by 0.04 × 10²¹ V/m² where it is small.", "The remaining notes are on the crystal's structure and ground state.", "The crystal's relaxation began in space group C2/m with 3 atoms in the primitive cell, and ended within 0.03 Å of the higher symmetry of space group P-3m1."]}, "run_times": {"this_property": ["r²SCAN single point with electric field gradients, 2 runs (3 atoms): 11 s (8,019 k-points) and 32 s (19,440 k-points) on 16 vCPUs.", "r²SCAN single point (3 atoms, 4,356 k-points): 10 s on 16 vCPUs (AMD EPYC).", "Together these used 14 vCPU-minutes."]}}